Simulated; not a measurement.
{"formula": "Cs2TlCuF6", "space_group": "Fm-3m", "property": "relaxed structure and formation energy", "method": {"name": "r²SCAN", "program": "our DFT code", "known_error": "On oxides and halides in our tests, it missed measured formation enthalpies by 0.07 eV per atom and volumes by 1% on average. Its competing phases and elements may have used any of our builds. Put on one zero, their energies agreed within 0.13 meV per atom in nine of ten, but about one magnetic run in fifty ended in another state."}, "notes": ["A learned potential took the relaxation's first steps, and DFT finished it. No distortion of lower symmetry was looked for, except any that an order of spins or orbitals brings, so the crystal may be unstable against one.", "The values with spin–orbit coupling rest on a further run, with no atom moved and the spins started along c. All the others leave it out. In our tests on six compounds, our DFT code and VASP differed by 0.01 eV per atom on average in the coupling's effect on the formation energy.", "The hull is built from a list of measured and predicted phases of these elements, in the same method. Most of those were relaxed by a learned potential and then loosely by DFT, which in a few left the potential's cell as it was.", "In our tests the cohesive energies of 22 transition metals missed by 0.4 eV per atom on average, and a compound carries its elements' errors in proportion.", "Without spin–orbit coupling, which lowers free atoms of Tl, Pb, Bi and Po, the cohesive energy is too high.", "The formation energy is relative to bcc Cs, hcp Tl, fcc Cu and F₂ molecules.", "Our list of phases has no other structure of this formula, so none was compared.", "Its gap is called direct or indirect in the zone of the magnetic cell, which is twice as large as the crystal's primitive cell and folds its bands.", "r²SCAN can choose the wrong magnetic order, or give one to a crystal that really has none."], "caution": "Some of these results are doubtful; see the notes after them.", "values": {"formation_energy_eV_per_atom": -2.374, "energy_above_hull_meV_per_atom": 26, "cohesive_energy_eV_per_atom": 3.64, "band_gap_eV": 0.78, "gap_is_direct": true, "least_direct_gap_eV": 0.78, "density_g_per_cm3": 5.86, "volume_Å3_per_atom": 18.37, "magnetic_order": "antiferromagnetic", "kind_of_order_is_decided_in_this_method": true, "net_moment_μB_per_formula_unit": 0.0, "formation_energy_with_spin_orbit_eV_per_atom": -2.356, "band_gap_with_spin_orbit_eV": 0.76, "dimensions_of_bonding": 3, "is_polar": false, "nearest_neighbours_Å": {"Cu–F": 1.92, "Tl–F": 2.59, "Cs–F": 3.21}, "neighbours": {"Cs": "12 F at 3.21 Å [distorted CsF₁₂ cuboctahedron]", "Tl": "6 F at 2.59 Å [TlF₆ octahedron]", "Cu": "6 F at 1.92 Å [CuF₆ octahedron]", "F": "1 Cu at 1.92 Å, 1 Tl at 2.59 Å (Cu–F–Tl 180°) and 4 Cs at 3.21 Å"}, "shortest_distances_of_other_pairs_Å": {"Cs–Tl": 3.91, "Cs–Cu": 3.91}, "lowest_mixture_of_other_formulas": [{"formula": "Cs2TlF5", "space_group": "C2/m", "share_of_atoms": 0.4, "formation_energy_eV_per_atom": -2.58, "structure_is_by_analogy": true}, {"formula": "Cs2CuF4", "space_group": "Cmce", "share_of_atoms": 0.35, "formation_energy_eV_per_atom": -2.546, "structure_is_by_analogy": true}, {"formula": "TlCuF3", "space_group": "I4/mcm", "share_of_atoms": 0.25, "formation_energy_eV_per_atom": -1.91, "structure_is_from": "our own calculations"}], "energy_above_that_mixture_meV_per_atom": 26}, "structure": {"cell": {"a": 9.024}, "sites": [["Cs", "8c", 0.25, 0.25, 0.25], ["Tl", "4a", 0, 0, 0], ["Cu", "4b", 0.5, 0.5, 0.5], ["F", "24e", 0.2871, 0, 0]], "relaxed_in": "r²SCAN", "before_relaxation": {"source": "a calculated one from the Open Quantum Materials Database", "space_group": "Fm-3m", "cell": {"a": 8.721}, "sites": [["Cs", "8c", 0.25, 0.25, 0.25], ["Tl", "4a", 0, 0, 0], ["Cu", "4b", 0.5, 0.5, 0.5], ["F", "24e", 0.266, 0, 0]]}}, "notes_on_the_results": {"notes": ["Through its 6 F, Tl shares corners with 6 Cu. Through its 6 F, Cu shares corners with 6 Tl. That count leaves out Cs.", "In its magnetic order, a distortion strains the crystal by up to 0.2%, which is averaged out in the structure that is given.", "Without a U, the gap in r²SCAN of a compound with moments on an open d shell can be several times too narrow."]}, "run_times": {"relaxation_and_ground_state": ["The learned potential PET-MAD, first guess at the structure, which DFT may not use (10 atoms): 8 s on 4 vCPUs (AMD EPYC).", "Our DFT code, r²SCAN single point, 7 runs: from 6 s (10 atoms, 4×4×4 k-mesh, light settings) to 16 s (20 atoms, 32 k-points, spin-polarised, light settings) on 4 vCPUs (Intel Xeon), summing to 81 s.", "Our DFT code, r²SCAN single point (20 atoms, 108 k-points, spin-polarised): 15 s on 16 vCPUs (Intel Xeon).", "Our DFT code, r²SCAN relaxation, 2 runs (spin-polarised): 12 s (10 atoms, 6×6×6 k-mesh, 8 steps) and 16 s (20 atoms, 64 k-points, 4 steps) on 16 vCPUs (Intel Xeon).", "Our DFT code, r²SCAN single point with band energies, 4 runs (20 atoms, spin-polarised): from 11 s (32 k-points, bands at 10 k-points) to 23 s (108 k-points, bands at 58 k-points) on 16 vCPUs (Intel Xeon), summing to 66 s.", "Our DFT code, r²SCAN+SOC single point with band energies (20 atoms, 32 k-points, bands at 10 k-points): 33 s on 16 vCPUs (Intel Xeon).", "Together these used 44 vCPU-minutes."]}}